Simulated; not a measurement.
{"formula": "Sc2ZrSnB", "space_group": "P4/mmm", "property": "Mössbauer parameters", "of": {"nucleus": "119Sn"}, "method": {"name": "r²SCAN", "program": "dft", "known_error": "In our tests its isomer shifts missed 27 measured ones by 0.12 mm/s on average, and its splittings were typically a quarter off, and too large for tin(II)."}, "notes": ["The parameters are for atoms at rest. Velocities are for the γ ray of 23.87 keV. The splitting has the sign of eQVzz, for the excited level's tabulated quadrupole moment Q of −132 mb (Stone, IAEA, INDC(NDS)-0833, 2021).", "The isomer shift is against CaSnO₃ or SnO₂, from the density at the nucleus by a straight line that is fitted to the measured shifts of 27 sites. How well it ranks similar crystals hasn't been tested.", "Spin–orbit coupling is left out, which can move the gradients at and beside Sn. In our tests it moved some heavy elements' by next to nothing, and Bi's in Bi₂Se₃ by over half."], "structure": {"cell": {"a": 4.621, "c": 4.665}, "sites": [["Sc", "2e", 0, 0.5, 0.5], ["Zr", "1a", 0, 0, 0], ["Sn", "1c", 0.5, 0.5, 0], ["B", "1b", 0, 0, 0.5]], "relaxed_in": "r²SCAN", "starting_structure": "a calculated one from the Alexandria database"}, "values": {"sites": {"Sn": {"isomer_shift_mm_per_s": 1.6, "quadrupole_splitting_mm_per_s": 0.05, "Vzz_1e21_V_per_m2": -0.55, "asymmetry": 0, "Vzz_axis": "along c"}}}, "ground_state": {"method": "r²SCAN", "program": "dft", "energy_above_hull_meV_per_atom": 76, "magnetic_order": "none"}, "notes_on_the_results": {"notes": ["By Löwdin's projections, Sn's valence shell holds 1.41 s and 3.40 p electrons, of which the p orbital along the axis of Vzz holds 1.16 electrons, and the two across it 1.12 each on average. These counts move charge from anions to cations, so they compare only between sites with like neighbours, and to about 0.03 electron. In our tests an imbalance of under 0.2 electron followed the gradient poorly. In a few test crystals an s electron was worth about +3.6 mm/s of shift, and a p electron −0.4."]}, "run_times": {"this_property": ["r²SCAN single point with electric field gradients, 2 runs (5 atoms): 10 s (1,764 k-points) and 16 s (3,888 k-points) on 4 vCPUs (AMD EPYC).", "r²SCAN single point (5 atoms, 864 k-points): 18 s on 4 vCPUs (Intel Xeon).", "Together these used 2.9 vCPU-minutes."]}}